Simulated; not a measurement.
{"formula": "NiSnF4", "space_group": "P-1", "property": "phonon spectrum", "method": {"name": "harmonic phonons by finite displacements in r²SCAN+U", "program": "The DFT code for the forces and phonopy 4.13 for the interpolation, with our own scripts for the force constants and sums", "known_error": "In our tests of r²SCAN on magnetic insulators, mostly with a U, the highest optical frequency at Γ, without any longitudinal shift, was typically 1% from the measured one and at worst 35% (17 crystals), and the entropy, which lacks the spins' part, up to 22% too low (4)."}, "notes": ["The force constants are from frozen waves at 8 distinct wavevectors, on a superlattice that is at least 9 Å across.", "The LO–TO splitting is from Born charges and ε∞ found by perturbation theory with PBEsol+U, on the crystal as relaxed in PBEsol+U, with a U of 6.2 eV on Ni, so the longitudinal modes and the highest frequency are less sure than the rest.", "The optical frequencies at Γ are without the shift of the longitudinal modes.", "The sums over the modes are given whether or not the crystal survives to each temperature, and leave out anharmonicity, thermal expansion and the spins' part.", "An instability between the calculated wavevectors could be missed, as could a weak one to a uniform strain.", "The Debye temperature is that of a Debye spectrum with the same mean frequency, and can lie far from the usual one, which rests on the sound waves.", "The dispersion's lines are in the reciprocal axes of the conventional cell, and run from Γ up to the wave that doubles the primitive cell. A point with * is interpolated, which is least sure for the lowest branches, and can make a real mode imaginary. At ζ = 0 the longitudinal modes have their shift for that direction. On a superlattice under 10 Å across, a low mode with * can be off by half or more, as one was in our test of HfVGe. Here the interpolation may well make the lowest modes too soft.", "Wavevectors q are in the reciprocal axes of the conventional cell.", "The values leave out spin–orbit coupling.", "The remaining notes are on the crystal's structure and ground state.", "In our tests on five chlorides and bromides, the gap in r²SCAN with a U was up to 1.5 eV too narrow. We have tested no fluoride, whose gap may be several eV too narrow.", "r²SCAN+U can choose the wrong magnetic order, or give one to a crystal that really has none."], "caution": "Some of these results are doubtful; see the notes after them.", "values": {"has_imaginary_modes": false, "highest_frequency_cm-1": 515, "optical_frequencies_at_gamma_cm-1": [65, 65, 87, 104, 123, 139, 141, 145, 153, 165, 174, 207, 211, 211, 225, 234, 244, 250, 266, 269, 276, 292, 300, 311, 338, 348, 352, 363, 401, 410, 437, 449, 493], "highest_longitudinal_frequency_at_gamma_cm-1": 510, "frequencies_at_zone_boundary_cm-1": {"q = (0, 0, 1/2)": [33, 57, 65, 68, 74, 100, 109, 119, 120, 144, 149, 167, 179, 179, 200, 203, 213, 220, 229, 235, 252, 273, 283, 292, 296, 301, 315, 342, 353, 358, 393, 409, 438, 451, 473, 488], "q = (1/2, 1/2, 0)": [34, 61, 64, 83, 85, 107, 116, 136, 141, 157, 157, 161, 162, 180, 182, 189, 190, 215, 239, 246, 258, 272, 275, 280, 293, 307, 319, 349, 355, 358, 391, 403, 434, 448, 454, 486], "q = (1/2, 0, 0)": [44, 60, 72, 89, 91, 102, 116, 118, 123, 147, 148, 150, 155, 174, 198, 204, 221, 222, 229, 232, 247, 272, 285, 288, 293, 296, 305, 337, 349, 368, 386, 391, 412, 435, 498, 515], "q = (0, 1/2, 1/2)": [46, 58, 76, 77, 97, 106, 112, 116, 134, 139, 148, 164, 168, 180, 200, 205, 219, 223, 231, 238, 258, 262, 273, 284, 291, 295, 312, 319, 369, 380, 388, 405, 416, 430, 486, 490], "q = (0, 1/2, 0)": [46, 62, 68, 77, 91, 107, 113, 117, 127, 136, 153, 163, 174, 186, 207, 211, 217, 230, 236, 237, 261, 267, 274, 276, 298, 301, 308, 340, 356, 368, 393, 400, 412, 421, 491, 494], "q = (1/2, 1/2, 1/2)": [46, 49, 70, 94, 102, 108, 111, 123, 145, 149, 152, 160, 166, 172, 186, 200, 205, 208, 211, 242, 251, 270, 277, 296, 298, 304, 328, 331, 337, 388, 390, 405, 428, 454, 460, 477], "q = (1/2, 0, 1/2)": [60, 70, 72, 84, 94, 105, 117, 118, 125, 143, 153, 162, 170, 173, 179, 192, 220, 221, 239, 243, 265, 267, 277, 284, 291, 295, 317, 327, 339, 381, 389, 395, 405, 456, 494, 500]}, "dispersion_cm-1": {"(ζ, 0, 0)": {"ζ = 0": [0, 0, 0, 65, 71, 98, 104, 123, 139, 141, 146, 153, 166, 174, 208, 211, 217, 229, 234, 246, 265, 266, 272, 276, 292, 300, 312, 342, 348, 352, 363, 409, 437, 440, 493, 510], "ζ = 1/4*": [20, 42, 58, 73, 78, 102, 111, 123, 129, 137, 148, 153, 165, 181, 195, 211, 213, 225, 230, 237, 264, 271, 276, 282, 288, 302, 307, 338, 350, 361, 376, 396, 420, 446, 494, 513], "ζ = 1/2": [44, 60, 72, 89, 91, 102, 116, 118, 123, 147, 148, 150, 155, 174, 198, 204, 221, 222, 229, 232, 247, 272, 285, 288, 293, 296, 305, 337, 349, 368, 386, 391, 412, 435, 498, 515]}, "(0, ζ, 0)": {"ζ = 0": [0, 0, 0, 65, 87, 104, 109, 123, 139, 141, 153, 157, 166, 174, 207, 211, 211, 226, 234, 247, 254, 266, 276, 290, 292, 302, 335, 339, 348, 363, 366, 403, 436, 437, 478, 493], "ζ = 1/4*": [36, 42, 54, 64, 90, 102, 109, 124, 130, 144, 153, 159, 170, 184, 199, 209, 217, 224, 238, 243, 248, 271, 282, 285, 290, 299, 324, 339, 353, 364, 380, 398, 428, 430, 484, 494], "ζ = 1/2": [46, 62, 68, 77, 91, 107, 113, 117, 127, 136, 153, 163, 174, 186, 207, 211, 217, 230, 236, 237, 261, 267, 274, 276, 298, 301, 308, 340, 356, 368, 393, 400, 412, 421, 491, 494]}, "(0, 0, ζ)": {"ζ = 0": [0, 0, 0, 65, 74, 104, 107, 123, 139, 144, 153, 165, 174, 187, 207, 211, 213, 225, 234, 247, 250, 266, 270, 276, 292, 307, 321, 346, 348, 363, 384, 410, 437, 449, 463, 493], "ζ = 1/4*": [27, 33, 40, 75, 84, 93, 110, 114, 131, 144, 149, 173, 177, 184, 200, 209, 214, 218, 229, 246, 251, 270, 273, 286, 292, 305, 319, 345, 351, 358, 390, 409, 438, 450, 468, 490], "ζ = 1/2": [33, 57, 65, 68, 74, 100, 109, 119, 120, 144, 149, 167, 179, 179, 200, 203, 213, 220, 229, 235, 252, 273, 283, 292, 296, 301, 315, 342, 353, 358, 393, 409, 438, 451, 473, 488]}}, "density_of_states": {"bin_width_cm-1": 40, "percent_of_modes": [1, 9, 10, 12, 10, 11, 10, 11, 6, 6, 6, 3, 4]}, "mean_frequency_cm-1": 238, "mean_frequency_by_element_cm-1": {"Ni": 230, "Sn": 110, "F": 273}, "debye_temperature_of_the_mean_frequency_K": 457, "widest_gap_cm-1": 0, "zero_point_energy_meV_per_atom": 44.3, "vibrational_free_energy_meV_per_atom": {"50 K": 44, "100 K": 41, "200 K": 27, "298 K": 3, "600 K": -110, "1000 K": -319}, "vibrational_entropy_J_per_K_mol_atoms": {"50 K": 2.7, "100 K": 8.3, "200 K": 19.1, "298 K": 27.3, "600 K": 43.6, "1000 K": 56.0}, "isochoric_heat_capacity_J_per_K_mol_atoms": {"50 K": 4.9, "100 K": 11.7, "200 K": 19.2, "298 K": 21.9, "600 K": 24.1, "1000 K": 24.6}, "isochoric_specific_heat_at_298_K_J_per_g_K": 0.519, "mean_on_site_force_constant_N_per_m": {"Ni": 222, "Sn": 131, "F": 98}, "rms_displacement_along_one_axis_at_298_K_Å": null, "rms_displacement_along_one_axis_at_0_K_Å": null, "rms_displacement_by_axis_at_298_K_Å": null}, "structure": {"cell": {"a": 4.989, "b": 5.419, "c": 6.609, "alpha": 73.2, "beta": 70.74, "gamma": 89.8}, "sites": [["Ni", "1a", 0, 0, 0], ["Ni", "1e", 0.5, 0.5, 0], ["Sn", "2i", 0.2326, 0.7323, 0.57], ["F", "2i", 0.0181, 0.9698, 0.3072], ["F", "2i", 0.1855, 0.4514, 0.3014], ["F", "2i", 0.2354, 0.3476, 0.8818], ["F", "2i", 0.3484, 0.8292, 0.8785]], "relaxed_in": "r²SCAN+U (U = 2.4 eV on Ni)", "starting_structure": "a calculated one from the Alexandria database"}, "ground_state": {"method": "r²SCAN+U", "program": "dft", "energy_above_hull_meV_per_atom": 22, "magnetic_order": "antiferromagnetic"}, "notes_on_the_results": {"notes": ["No mode is imaginary at the wavevectors that were calculated. Between them the interpolation dips to 11i cm⁻¹ in a few modes, which is probably its own error.", "The zone's boundary is listed only where a wave doubles the cell. The softest mode there has 78% of its kinetic energy on Sn and 13% on F, and moves the atoms mostly along c. Sn moves furthest.", "The spectrum has no gap wider than 6 cm⁻¹.", "The displacements are unsettled and may be far off, and the sums at 50 to 200 K are less sure than the rest, since they rest on the longest waves, which the interpolation makes too soft.", "The forces are those of its calculated antiferromagnetic order at 0 K."]}, "run_times": {"this_property": ["r²SCAN+U single point, 178 runs (spin-polarised): from 12 s (24 atoms, 48 k-points) to 51 s (48 atoms, 24 k-points) on 16 vCPUs (AMD EPYC), summing to 95 min.", "PBEsol+U single point (24 atoms, 32 k-points, spin-polarised): 21 s on 4 vCPUs (AMD EPYC).", "PBEsol+U single point (24 atoms, 140 k-points, spin-polarised): 23 s on 16 vCPUs (AMD EPYC).", "PBEsol+U relaxation (24 atoms, 32 k-points, spin-polarised, 7 steps): 17 s on 16 vCPUs (AMD EPYC).", "PBEsol+U single point with band energies, 2 runs (24 atoms, 140 k-points, spin-polarised): 26 s (bands at 30 k-points) and 41 s (bands at 133 k-points) on 16 vCPUs (AMD EPYC).", "PBEsol+U DFPT permittivity and Born charges with their ground state (24 atoms, 32 k-points, further k-points of its own for the field's response, spin-polarised): 58 s on 16 vCPUs (AMD EPYC).", "phonopy, phonon spectrum and thermal properties from given force constants (12 atoms): 6 s on 4 vCPUs (AMD EPYC).", "phonopy, phonon density of states from given force constants (12 atoms): 3 s on 4 vCPUs (AMD EPYC).", "phonopy, phonon dispersion from given force constants (12 atoms): 1 s on 4 vCPUs (AMD EPYC).", "Together these used 26 vCPU-hours."]}}